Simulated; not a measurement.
{"formula": "MgB9N", "space_group": "R-3m", "property": "quasiparticle band gap", "method": {"name": "G₀W₀ from r²SCAN, without phonons or spin–orbit coupling", "program": "dft", "known_error": "In our tests on 44 semiconductors without heavy atoms, none an oxide, G₀W₀ from r²SCAN missed the measured band gap by 0.15 eV on average, and was more often too wide."}, "notes": ["The DFT code gives the quasiparticle levels, and our own scripts extrapolate them in plane waves and k-points and interpolate them onto a denser mesh of k-points.", "Coordinates of k are in the reciprocal axes of the conventional cell."], "structure": {"cell": {"a": 5.478, "c": 19.987}, "sites": [["Mg", "6c", 0, 0, 0.1959], ["B", "18h", 0.1059, 0.8941, 0.5361], ["B", "18h", 0.1078, 0.8922, 0.0676], ["B", "18h", 0.1562, 0.8438, 0.6827], ["N", "6c", 0, 0, 0.3004]], "relaxed_in": "r²SCAN", "starting_structure": "a measured one from the Crystallography Open Database"}, "values": {"band_gap_eV": 2.67, "gap_type": "indirect, but nearly direct", "valence_top_at": "zone-boundary point k = (0, 0, 1.5)", "conduction_bottom_at": "zone-boundary point k = (0.5, 0, 0.5)", "least_direct_gap_eV": 2.73, "least_direct_gap_at": "zone-boundary point k = (0.5, 0, 0.5)", "numerical_error_eV": 0.08, "quasiparticle_weight_at_valence_top": 0.8, "quasiparticle_weight_at_conduction_bottom": 0.82, "gap_between_the_same_states_in_r²SCAN_eV": 1.89, "gap_between_the_same_states_with_bare_exchange_eV": 7.5}, "ground_state": {"method": "r²SCAN", "program": "dft", "energy_above_hull_meV_per_atom": 0, "band_gap_eV": 1.89, "magnetic_order": "none"}, "notes_on_the_results": {"notes": ["On 32 k-points, with the screening and the empty bands cut off at 100 eV, G₀W₀'s gap is an unconverged 2.41 eV. Extrapolating the mesh, from 16 and 32 points, changes that by 0.00 eV. Extrapolating the basis, by runs with harder PAW files and cutoffs of up to 260 eV on a coarser mesh, and by a remainder that is fitted to higher cutoffs in small cells, changes it by +0.26 eV. The numerical error is about ±0.08 eV, mostly from the basis."]}, "run_times": {"this_property": ["G₀W₀@r²SCAN quasiparticle energies with their ground state, 6 runs (22 atoms): from 15 s (4 k-points, 435 bands, 100 eV screening cutoff) to 6.8 min (4 k-points, 1,690 bands, 260 eV screening cutoff) on 4 vCPUs (AMD EPYC), summing to 14 min.", "r²SCAN single point with band energies (22 atoms, 108 k-points, bands at 2 k-points): 8 s on 4 vCPUs (AMD EPYC).", "Together these used 55 vCPU-minutes."]}}